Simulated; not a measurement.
{"formula": "AlGeSe", "space_group": "R-3m", "property": "spin–orbit splittings at the band edges", "method": {"name": "r²SCAN with spin–orbit coupling", "program": "dft", "known_error": "In our tests on 11 semiconductors with no atom heavier than tellurium, r²SCAN's split-off energies were typically 5% under the measured ones (in Carrier and Wei, arXiv:cond-mat/0403409), while its gaps are usually too narrow, and its spin splittings have had only one test against measurement (Sakano et al., arXiv:1205.3005)."}, "notes": ["The bands, and so the gap, were made self-consistent with spin–orbit coupling, with no atom moved.", "The crystal has an inversion, which with time reversal keeps every level twofold, so no band's spins are split.", "Coordinates of k are in the reciprocal axes of the conventional cell."], "caution": "The crystal's structure or ground state is in some doubt; see the notes after the results.", "structure": {"cell": {"a": 3.859, "c": 33.795}, "sites": [["Al", "6c", 0, 0, 0.2522], ["Ge", "6c", 0, 0, 0.18], ["Se", "6c", 0, 0, 0.3827]], "relaxed_in": "r²SCAN+rVV10", "starting_structure": "a calculated one, made by putting other elements into a structure from the Materials Project or the Crystallography Open Database and relaxing it with the learned potential PET-OMat"}, "values": {"r²SCAN_gap_without_the_coupling_eV": 1.12, "r²SCAN_gap_with_the_coupling_eV": 1.02, "valence_top_at": "near k = (0, 0, 1.29)", "conduction_bottom_at": "near k = (0, 0.48, 1.43)", "valence_spin_splitting_meV": 0, "valence_spin_splitting_coefficient_α_eV_Å": 0, "conduction_spin_splitting_meV": 0, "conduction_spin_splitting_coefficient_α_eV_Å": 0}, "ground_state": {"method": "r²SCAN+rVV10", "program": "dft", "energy_above_hull_meV_per_atom": 12, "magnetic_order": "none"}, "notes_on_the_results": {"notes": ["Without the coupling, neither edge is a threefold level that lies clear of the other bands, so no split-off energy is given.", "The remaining notes are on the crystal's structure and ground state.", "At its size, the gap in r²SCAN+rVV10 is typically 20 to 40% too narrow, by our tests, and can be under half the real one."]}, "run_times": {"this_property": ["r²SCAN single point, 2 runs (6 atoms): 5 s (100 k-points) and 10 s (338 k-points) on 4 vCPUs (AMD EPYC).", "r²SCAN single point with band energies, 3 runs (6 atoms, 100 k-points): from 6 s (bands at 17 k-points) to 10 s (bands at 60 k-points) on 4 vCPUs (AMD EPYC), summing to 22 s.", "r²SCAN+SOC single point with band energies (6 atoms, 100 k-points, with a search for the band edges over many further k-points): 9 s on 16 vCPUs (AMD EPYC).", "Together these used 4.9 vCPU-minutes."]}}